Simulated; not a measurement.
{"formula": "BaV3O8", "space_group": "P2_1/m", "property": "Raman spectrum", "method": {"name": "harmonic modes at Γ, from force constants by displacements in r²SCAN+U, and Raman tensors by perturbation theory in PBEsol, with Placzek's formula for a powder's areas at 532 nm and 300 K, off resonance", "program": "The DFT code, with our own scripts for the modes, their symmetries and their areas", "known_error": "In our tests on 11 magnets with a gap, ten of them with a U, half of 62 measured Raman lines were met within 1.2%, and nine in ten within 3.8%."}, "notes": ["Those differ slightly, which adds to the error of any difference between the runs, and can by itself fail a check.", "Strongest means of largest area. Widths aren't calculated, and a narrow line may stand taller.", "At third order the DFT code takes a magnet only in a GGA without a U, whose gap is usually far too narrow, and the response may then be several times too large. So the lines' areas, the permittivity and any longitudinal frequency are unsettled, and nothing that rests on them counts as a value.", "Only a few kinds of bond are examined in naming a mode's motion, so it may also stretch others.", "Scattering by magnons is left out.", "The remaining notes are on the crystal's structure and ground state.", "r²SCAN+U can choose the wrong magnetic order, or give one to a crystal that really has none.", "A U can give moments to a compound with one d electron that really has none, as it does the metal SrVO₃, and VO₂, whose ions really pair."], "caution": "Some of these results are doubtful; see the notes after them.", "structure": {"cell": {"a": 7.436, "b": 5.542, "c": 8.218, "beta": 107.18}, "sites": [["Ba", "2e", 0.2142, 0.25, 0.4021], ["V", "2e", 0.0716, 0.25, 0.8645], ["V", "2e", 0.5844, 0.25, 0.8175], ["V", "2e", 0.7054, 0.25, 0.2807], ["O", "2e", 0.1687, 0.25, 0.0698], ["O", "2e", 0.5669, 0.25, 0.0114], ["O", "2e", 0.8191, 0.25, 0.813], ["O", "2e", 0.827, 0.25, 0.4833], ["O", "4f", 0.1335, 0.5021, 0.7742], ["O", "4f", 0.4766, 0.003, 0.6995]], "relaxed_in": "r²SCAN+U (U = 1 eV on V)", "starting_structure": "a calculated one from the Materials Project"}, "values": {"lines_allowed_by_symmetry": 36, "strongest_line_cm-1": null, "strongest_line_percent_of_area": null, "strongest_line_efficiency_1e-9_per_cm_per_sr": null, "total_efficiency_1e-9_per_cm_per_sr": null, "lines": [{"frequency_cm-1": 55, "symmetry": "Ag", "area_percent_of_strongest": null, "kinetic_energy_and_motion": "Ba 77%, O 17%"}, {"frequency_cm-1": 58, "symmetry": "Bg", "area_percent_of_strongest": null, "kinetic_energy_and_motion": "Ba 71%, O 25%"}, {"frequency_cm-1": 63, "symmetry": "Bg", "area_percent_of_strongest": null, "kinetic_energy_and_motion": "O 79%, Ba 17%"}, {"frequency_cm-1": 73, "symmetry": "Ag", "area_percent_of_strongest": null, "kinetic_energy_and_motion": "V 43%, O 43%"}, {"frequency_cm-1": 87, "symmetry": "Ag", "area_percent_of_strongest": null, "kinetic_energy_and_motion": "Ba 91%"}, {"frequency_cm-1": 95, "symmetry": "Bg", "area_percent_of_strongest": null, "kinetic_energy_and_motion": "O 49%, V 43%"}, {"frequency_cm-1": 117, "symmetry": "Bg", "area_percent_of_strongest": null, "kinetic_energy_and_motion": "O 66%, V 31%"}, {"frequency_cm-1": 126, "symmetry": "Ag", "area_percent_of_strongest": null, "kinetic_energy_and_motion": "O 52%, V 35%"}, {"frequency_cm-1": 146, "symmetry": "Ag", "area_percent_of_strongest": null, "kinetic_energy_and_motion": "O 66%, V 31%"}, {"frequency_cm-1": 166, "symmetry": "Bg", "area_percent_of_strongest": null, "kinetic_energy_and_motion": "O 99%"}, {"frequency_cm-1": 181, "symmetry": "Ag", "area_percent_of_strongest": null, "kinetic_energy_and_motion": "O 57%, V 42%"}, {"frequency_cm-1": 201, "symmetry": "Ag", "area_percent_of_strongest": null, "kinetic_energy_and_motion": "O 69%, V 30%"}, {"frequency_cm-1": 203, "symmetry": "Bg", "area_percent_of_strongest": null, "kinetic_energy_and_motion": "O 88%"}, {"frequency_cm-1": 231, "symmetry": "Ag", "area_percent_of_strongest": null, "kinetic_energy_and_motion": "O 53%, V 47%"}, {"frequency_cm-1": 259, "symmetry": "Bg", "area_percent_of_strongest": null, "kinetic_energy_and_motion": "O 92%"}, {"frequency_cm-1": 266, "symmetry": "Ag", "area_percent_of_strongest": null, "kinetic_energy_and_motion": "O 66%, V 33%"}, {"frequency_cm-1": 307, "symmetry": "Ag", "area_percent_of_strongest": null, "kinetic_energy_and_motion": "O 51%, V 48%"}, {"frequency_cm-1": 308, "symmetry": "Bg", "area_percent_of_strongest": null, "kinetic_energy_and_motion": "O 79%, V 21%"}, {"frequency_cm-1": 323, "symmetry": "Ag", "area_percent_of_strongest": null, "kinetic_energy_and_motion": "O 91%"}, {"frequency_cm-1": 324, "symmetry": "Bg", "area_percent_of_strongest": null, "kinetic_energy_and_motion": "O 58%, V 41%"}, {"frequency_cm-1": 349, "symmetry": "Bg", "area_percent_of_strongest": null, "kinetic_energy_and_motion": "O 62%, V 38%"}, {"frequency_cm-1": 354, "symmetry": "Ag", "area_percent_of_strongest": null, "kinetic_energy_and_motion": "O 83%, V 17%"}, {"frequency_cm-1": 370, "symmetry": "Ag", "area_percent_of_strongest": null, "kinetic_energy_and_motion": "O 87%"}, {"frequency_cm-1": 381, "symmetry": "Ag", "area_percent_of_strongest": null, "kinetic_energy_and_motion": "O 82%, V 18%"}, {"frequency_cm-1": 386, "symmetry": "Bg", "area_percent_of_strongest": null, "kinetic_energy_and_motion": "O 94%"}, {"frequency_cm-1": 421, "symmetry": "Bg", "area_percent_of_strongest": null, "kinetic_energy_and_motion": "O 69%, V 30%"}, {"frequency_cm-1": 431, "symmetry": "Ag", "area_percent_of_strongest": null, "kinetic_energy_and_motion": "O 68%, V 31%"}, {"frequency_cm-1": 494, "symmetry": "Ag", "area_percent_of_strongest": null, "kinetic_energy_and_motion": "V 69%, O 31%"}, {"frequency_cm-1": 757, "symmetry": "Ag", "area_percent_of_strongest": null, "kinetic_energy_and_motion": "O 77%, V 23%; stretches V–O"}, {"frequency_cm-1": 759, "symmetry": "Bg", "area_percent_of_strongest": null, "kinetic_energy_and_motion": "O 68%, V 31%; stretches V–O"}, {"frequency_cm-1": 815, "symmetry": "Bg", "area_percent_of_strongest": null, "kinetic_energy_and_motion": "O 71%, V 29%; stretches V–O"}, {"frequency_cm-1": 845, "symmetry": "Ag", "area_percent_of_strongest": null, "kinetic_energy_and_motion": "O 78%, V 22%; stretches V–O"}, {"frequency_cm-1": 890, "symmetry": "Ag", "area_percent_of_strongest": null, "kinetic_energy_and_motion": "O 81%, V 19%; stretches V–O"}, {"frequency_cm-1": 927, "symmetry": "Ag", "area_percent_of_strongest": null, "kinetic_energy_and_motion": "O 79%, V 21%; stretches V–O"}, {"frequency_cm-1": 970, "symmetry": "Ag", "area_percent_of_strongest": null, "kinetic_energy_and_motion": "O 82%, V 18%; stretches V–O"}, {"frequency_cm-1": 977, "symmetry": "Ag", "area_percent_of_strongest": null, "kinetic_energy_and_motion": "O 82%, V 18%; stretches V–O"}], "optical_modes_by_where_symmetry_allows_them": {"Raman": "22Ag + 14Bg", "infrared": "13Au + 20Bu"}, "mean_electronic_permittivity_in_PBEsol": null}, "ground_state": {"method": "r²SCAN+U", "program": "dft", "energy_above_hull_meV_per_atom": 0, "magnetic_order": "antiferromagnetic"}, "notes_on_the_results": {"notes": ["By the unsettled areas, the line of largest area, at 890 cm⁻¹ and of symmetry Ag, has an efficiency of 98440 × 10⁻⁹ per cm and steradian, and 44% of the area of all the lines. Together, they have 222747 × 10⁻⁹ per cm and steradian.", "In the vibration at 890 cm⁻¹, with the largest move of an atom taken as 0.1 Å, the first-order changes of length include −0.05 to +0.14 Å for V–O (1.63 to 1.80 Å long, and changing most at 1.64) and −0.02 to 0.00 Å for Ba–O (2.65 to 3.14 Å long, and changing most at 2.97).", "With a least direct gap of only 0.68 eV in PBEsol, the Raman strengths are rough, and in our test a gap of 1.2 eV gave ZnO the wrong strongest line. They grow fast as a gap narrows, so any error in the gap shows in them, and a laser of 2.33 eV that is near the real gap, or above it, gives other strengths, by resonance.", "A separate calculation of its harmonic spectrum, by frozen waves, found no imaginary mode at its own wavevectors."]}, "run_times": {"this_property": ["r²SCAN+U finite-difference Γ-point phonons with their ground state (48 atoms, 32 k-points, spin-polarised): 3.6 h on 16 vCPUs (AMD EPYC).", "PBEsol single point (48 atoms, 18 k-points, spin-polarised): 21 s on 16 vCPUs (AMD EPYC).", "PBEsol DFPT Raman tensors and χ⁽²⁾ with their ground state (48 atoms, 24 k-points, 192-point k-mesh for the field's response in a reduced basis, spin-polarised): 2.0 h on 32 vCPUs (AMD EPYC).", "PBEsol single point, 2 runs (48 atoms, spin-polarised): 30 s (18 k-points) and 70 s (60 k-points) on 16 vCPUs (AMD EPYC).", "PBEsol single point with band energies, 3 runs (48 atoms, 60 k-points, spin-polarised): from 1.9 min (bands at 38 k-points) to 2.5 min (bands at 15 k-points) on 16 vCPUs (AMD EPYC), summing to 6.7 min.", "Together these used 123 vCPU-hours."]}}